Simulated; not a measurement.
{"formula": "Ba5InGa5", "space_group": "P-6m2", "property": "optical response and colour of a metal", "method": {"name": "r²SCAN", "program": "dft", "known_error": "In our tests on 21 metals, its reflectance near 633 nm missed the measured one by 4 percentage points in the median, but by 19 to 28 in copper, TiN and AuAl₂, and in an earlier test by 38 in VN."}, "notes": ["The spectrum is that of independent particles, without local fields or spin–orbit coupling. The free electrons' damping isn't calculated, but taken as 0.1 eV. The transitions between bands are smeared by 0.1 eV, and their lifetimes, which would smooth peaks and dips, are left out.", "A reflectance is a flat surface's at normal incidence, and the colour is that of its mirror reflection in daylight. They and ε are means over polarisations. The film is free-standing and has that mean ε, and the sunlight is AM1.5G. The sphere is far smaller than the wavelength, and a value for a range is a mean over photon energy. The dip is the lowest clear local minimum from 390 to 750 nm, and its place is only rough.", "The lowest plasmon is taken as the first energy at which ε₁ rises through zero with an ε₂ under 2, or under 5 if that zero is sharp. The strongest peak of energy loss can lie far higher. Over 8 eV ε₁ often grazes zero, so the plasmon can be many eV wide, and another zero could have counted. Its energy hasn't been tested against measurement."], "values": {"unscreened_plasma_energy_of_free_electrons_eV": 2.02, "polarisation_of_plasmon_and_onset": "none, as they are those of the mean ε", "lowest_plasmon_eV": 9.93, "interband_onset_eV": null, "reflectance_percent": {"450 nm": 48, "550 nm": 47, "633 nm": 52, "650 nm": 52}, "permittivity_at_633_nm": {"ε1": 0.8, "ε2": 19}, "dip_in_reflectance": {"wavelength_nm": 530, "reflectance_percent": 47}, "interband_ε2": {"0.5 eV": 18, "0.75 eV": 29, "1 eV": 29, "1.25 eV": 24, "1.5 eV": 21, "2 eV": 18, "3 eV": 15, "5 eV": 4.7}, "colour_CIELAB": {"L*": 75, "a*": 2, "b*": 0, "C*": 2}, "sunlight_absorbed_by_an_opaque_piece_percent": 49, "daylight_through_a_10_nm_film_percent": 28, "width_of_hyperbolic_range_eV": 0.0, "absorption_of_a_small_sphere_in_water_um2_per_um3": {"400 to 700 nm": 15, "700 to 1350 nm": 5.5}, "mean_interband_ε2_from_800_to_2500_nm": 25}, "structure": {"cell": {"a": 6.195, "c": 10.706}, "sites": [["Ba", "1a", 0, 0, 0], ["Ba", "2h", "1/3", "2/3", 0.334], ["Ba", "2i", "2/3", "1/3", 0.2005], ["In", "1c", "1/3", "2/3", 0], ["Ga", "2g", 0, 0, 0.3502], ["Ga", "3k", 0.806, 0.194, 0.5]], "relaxed_in": "r²SCAN", "starting_structure": "a calculated one from the Alexandria database"}, "ground_state": {"method": "r²SCAN", "program": "dft", "energy_above_hull_meV_per_atom": 14, "magnetic_order": "none"}, "notes_on_the_results": {"notes": ["The free electrons' plasma energy is 2.02 eV (2.0 across c and 2.1 along c). The mean ε₁ first rises through zero at 0.38 eV, but with an ε₂ of 26 that is too damped to count as a plasmon. The lowest zero that is sharp, or has little loss, is the plasmon at 9.93 eV.", "Up to 8 eV, the mean ε₂ of the transitions between bands has a local peak of 29 at 0.9 eV. It is already over 1 at 0.3 eV, the lowest energy that is looked at, so no onset is given. A clear window, in which it stays under 1 just above the plasmon, is looked for only where the plasmon lies under 5 eV.", "At 633 nm, depending on the polarisation, it reflects 54% across c and 46% along c, a contrast of 9 points by the unrounded values.", "The absorption of a small sphere of it in water has no strong, clear peak between 0.5 and 5 eV, but rises to 112 μm² per μm³ by 5 eV. The sphere's plasmon needs ε₁ near −3.5 and a small ε₂.", "From 2.22 eV to 3.08 eV, ε₁ is negative for one polarisation and positive for another, and that is the widest of several such stretches. But to count as hyperbolic it has to be larger in size than ε₂ in both, and no such range is 0.05 eV wide. Within that stretch it comes nearest at 2.80 eV, where ε is −2.0 + 14i across c and 4.8 + 13i along c."]}, "run_times": {"this_property": ["r²SCAN single point with independent-particle optics (11 atoms, 196 k-points, 185 bands, k·p interpolation between the k-points): 2.1 min on 4 vCPUs (AMD EPYC)."]}}